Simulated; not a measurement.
{"formula": "Sc4Np4O11", "space_group": "Pm", "property": "effective masses", "method": {"name": "r²SCAN without spin–orbit coupling or phonons, as the bare bands' conductivity masses, averaged over each edge's carriers at 300 K", "program": "The DFT code and BoltzTraP2 26.3.1", "known_error": "We have no test on magnets or on f bands, whose masses depend strongly on the functional."}, "notes": ["A carrier's mass is the harmonic mean over directions.", "The distance to the next band is the least at one k-point, among the states within 0.1 eV of the edge.", "The masses are averaged over magnetic domains.", "The moments are held in their order, which a real crystal may have lost at 300 K. Another order, even of nearly the same energy, can halve or double a heavy mass.", "In reality an actinide's 5f bands are much changed by spin–orbit coupling and by correlation, which are left out, so the figures for any edge that is made of them are only a rough guide.", "The remaining notes are on the crystal's structure and ground state.", "A partly filled 5f shell has several states in r²SCAN, and a calculation can end in one that is up to 0.1 eV per atom above the lowest, with another gap and another ranking of the magnetic orders.", "The ground state's moments on neptunium are the spins alone, without the orbital moments that spin–orbit coupling brings. The real moments on neptunium, and their order, may be quite different, or they may vanish.", "r²SCAN puts the filled 5f levels of neptunium too high and the empty ones too low, so the real gap may be much wider than r²SCAN's, as it was by 1.5 to 2 eV in our tests of three dioxides.", "r²SCAN can choose the wrong magnetic order, or give one to a crystal that really has none."], "structure": {"cell": {"a": 5.587, "b": 7.974, "c": 5.797, "beta": 90.15}, "sites": [["Sc", "2c", 0, 0.25, 0], ["Sc", "2c", 0.4973, 0.2507, 0.5003], ["Np", "1a", 0.0067, 0, 0.553], ["Np", "1a", 0.4902, 0, 0.0529], ["Np", "1b", 0.5278, 0.5, 0.9471], ["Np", "1b", 0.9912, 0.5, 0.45], ["O", "1a", 0.602, 0, 0.4636], ["O", "1a", 0.8916, 0, 0.9614], ["O", "1b", 0.3927, 0.5, 0.5348], ["O", "2c", 0.1867, 0.2003, 0.3062], ["O", "2c", 0.3059, 0.1975, 0.8072], ["O", "2c", 0.6884, 0.2994, 0.1922], ["O", "2c", 0.8071, 0.301, 0.6919]], "relaxed_in": "r²SCAN", "starting_structure": "a calculated one from the Open Quantum Materials Database"}, "values": {"electron_mass_mₑ": 1.6, "electron_masses_by_direction_mₑ": {"at 15° from [10−1]": 0.67, "at 13° from [101]": 2.8, "along b": 14}, "electron_density_of_states_mass_mₑ": 2.7, "effective_density_of_conduction_states_at_300_K_per_cm3": 1.1e+20, "distance_to_the_next_conduction_band_of_its_spin_eV": 0.2, "hole_mass_mₑ": 1.0, "hole_masses_by_direction_mₑ": {"at 14° from [10−1]": 0.55, "at 12° from [101]": 1.4, "along b": 2.7}, "hole_density_of_states_mass_mₑ": 1.2, "effective_density_of_valence_states_at_300_K_per_cm3": 3.2e+19, "distance_to_the_next_valence_band_of_its_spin_eV": 0.37}, "ground_state": {"method": "r²SCAN", "program": "dft", "energy_above_hull_meV_per_atom": 48, "magnetic_order": "antiferromagnetic"}, "notes_on_the_results": {"notes": ["The magnetic cell is twice as large as the crystal's primitive cell. That folds the bands, so the next band can be the same one, brought from another wavevector."]}, "run_times": {"this_property": ["r²SCAN single point with band energies, 6 runs (38 atoms, 96 k-points, spin-polarised): from 15 min (bands at 1 k-point) to 37 min (bands at 285 k-points) on 16 vCPUs (Intel Xeon), summing to 2.5 h.", "BoltzTraP2, band interpolation and Boltzmann transport (38 atoms, 18 bands, 598 irreducible k-points): 9 s on 4 vCPUs (Intel Xeon).", "Together these used 41 vCPU-hours."]}}